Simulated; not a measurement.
{"series": "Selective deposition: a molecule's loss from a layer of SiMe₂(NMe₂)₂ [bis(dimethylamino)dimethylsilane] on bare Ru(0001), by each co-reactant", "what_changes": "the co-reactant", "about": "These values are gathered from the members' own records, and the series may have further members that aren't given here. A pair of members is compared in the methods that have both. The methods disagree on it if two put it in opposite orders, each by more than any stated margin, and it's otherwise too close to tell if one is within that margin. Signs are counted likewise. A percentage is null where the mean size is within the margin. Agreement between methods doesn't show that they're right.", "quantities": [{"quantity": "the energy of the fastest reaction's top, from the reactants, in eV", "methods_and_checks": ["Each member is the first loss from one small, full layer, of a molecule from its better-held half (or of the nearest pairs, for a disulfide). A molecule's going back as it came is left out of the losses by heat. Which sorts were searched depends on what lies near those molecules, such as a proton of the face's, so a difference between members may be their packings' doing. A lower path, or another reaction altogether, may exist. Plane-wave PAW DFT on slabs in the DFT code. Learned potentials proposed the structures, r²SCAN+rVV10 converged them, and any other method is a single point on those. Energies have no zero-point terms. The fastest of the searched reactions is taken for each member, by transition-state theory at 250 °C and 10 Pa, so its sort can change along the series. No rate can exceed the gas's collisions with a site. A star marks what is bound to the surface, and an amorphous face is one small patch, whose sites may not be typical. A product can fall back until its by-product leaves, or until a further step uses it up, which is assumed to take a second. An H atom that splits off an arriving molecule on a metal is assumed not to return. This method's transition states missed our check against measurements: r²SCAN+rVV10 put 18 of 19, mostly of small molecules on silicon and metals, lower against the gas than experiments do, and was off by 0.38 eV on average (76% of their mean size, or 3.7 decades in a rate at 250 °C), and rev-vdW-DF2 by 0.30 eV (59%). A second check judged r²SCAN+rVV10's mean errors by pass marks that we fixed beforehand. Its measurements are mostly of small molecules, and its desorptions mostly of weakly bound ones, near 200 K. The 55 free-energy barriers to desorption from metals were 22% off, mostly too high, which passes, but is no better than guessing one value for all (rev-vdW-DF2 was 30% off, mostly too low, and misses). Without Au and Ag r²SCAN+rVV10's error is 32%, which would miss. The 31 on bare oxides and graphite were 18% off, which passes (rev-vdW-DF2 was 29% off, and misses). The 20 prefactors of desorption were 1.5 decades off, mostly too high, which only just passes, but is no better than guessing one value for all. The 16 free-energy barriers to a first reaction on metals were 26% off, mostly too low, which misses (rev-vdW-DF2 was 26% off, mostly too low, and misses). The 14 free-energy barriers to a layer's decomposition on metals were 51% off, mostly too high, which misses, and is no better than guessing one value for all (rev-vdW-DF2 was 50% off, and misses). The worst was four times too high, in a perfect layer that left its fragments no free site, and 3 more layers gave no value. The 10 chances that a precursor reacts at a collision were 4.2 decades off, too high in 8, which misses, and is no better than guessing one value for all (rev-vdW-DF2 was 4.0 decades off, too high in 8, and misses). About half of those references are our estimates from the dose that saturates a face, whereas the calculation is for its best site. The 12 chances that H₂ or CH₄ reacts at a collision with a metal were 1.6 decades off, too high in 12, which passes (rev-vdW-DF2 was 1.0 decades off, too high in 10, and passes). The 43 full layers' densities were 27% off, which misses. On metals the outcome was right for 42 of 43 molecules that react on heating, and 18 of 27 that leave whole, which misses. Another 5 of its slowest cases hadn't ended. No rate was checked for a precursor of Mo, Ru or Hf, on a native oxide, or for any precursor on a layer. These are calculated steps on ideal slabs, and no forecast of whether or where a film grows, even where the methods agree. A rule that we built on such steps called 22 of 50 published cases of selective deposition rightly (44%), where always saying “no selectivity” gets 25."], "members": [{"member": "H₂ [hydrogen]", "note": "C₆H₁₇N₂Si* + H₂ → SiMe₂(NMe₂)₂ + H*. In r²SCAN+rVV10 its products lie 0.39 eV above that top, which can matter more to its rate. Its cell is the wider one. The layer is crowded, in that its weakest molecule gains 1.4 eV less than a lone one in r²SCAN+rVV10. Any one molecule's loss can relieve that, so a fast loss may only thin the layer.", "r²SCAN+rVV10": 0.23, "rev-vdW-DF2": 0.31, "optB88-vdW": 0.35}, {"member": "H₂O [water]", "note": "C₆H₁₇N₂Si* + H₂O → SiMe₂(NMe₂)₂ + OH*. In r²SCAN+rVV10 its products lie 0.40 eV above that top, which can matter more to its rate. Its cell is the wider one. The layer is crowded, in that its weakest molecule gains 1.4 eV less than a lone one in r²SCAN+rVV10. Any one molecule's loss can relieve that, so a fast loss may only thin the layer.", "r²SCAN+rVV10": 0.38, "rev-vdW-DF2": 0.51, "optB88-vdW": 0.49}, {"member": "NH₃ [ammonia]", "note": "C₆H₁₇N₂Si* + NH₃ → SiMe₂(NMe₂)₂ + NH₂*. In r²SCAN+rVV10 its products lie 0.22 eV above that top, which can matter more to its rate. Its cell is the wider one. The layer is crowded, in that its weakest molecule gains 1.4 eV less than a lone one in r²SCAN+rVV10. Any one molecule's loss can relieve that, so a fast loss may only thin the layer. ", "r²SCAN+rVV10": 0.61, "rev-vdW-DF2": 0.7, "optB88-vdW": 0.7}], "agreement": {"margin": 0.03, "all methods": {"on_each_member's_sign": {"agree": 3, "disagree": 0}, "on_each_pair's_order": {"agree": 3, "disagree": 0}}, "rev-vdW-DF2 against r²SCAN+rVV10": {"on_each_member's_sign": {"agree": 3, "disagree": 0}, "on_each_pair's_order": {"agree": 3, "disagree": 0}, "mean_difference": 0.1, "mean_absolute_difference_as_percent_of_the_mean_size": 24.6, "mean_absolute_difference_in_changes_between_members_as_percent_of_their_mean_size": 13.2}, "optB88-vdW against r²SCAN+rVV10": {"on_each_member's_sign": {"agree": 3, "disagree": 0}, "on_each_pair's_order": {"agree": 3, "disagree": 0}, "mean_difference": 0.107, "mean_absolute_difference_as_percent_of_the_mean_size": 26.2, "mean_absolute_difference_in_changes_between_members_as_percent_of_their_mean_size": 7.9}}}, {"quantity": "the fastest reaction's barrier from the bound molecule, in eV", "methods_and_checks": ["Each member is the first loss from one small, full layer, of a molecule from its better-held half (or of the nearest pairs, for a disulfide). A molecule's going back as it came is left out of the losses by heat. Which sorts were searched depends on what lies near those molecules, such as a proton of the face's, so a difference between members may be their packings' doing. A lower path, or another reaction altogether, may exist. Plane-wave PAW DFT on slabs in the DFT code. Learned potentials proposed the structures, r²SCAN+rVV10 converged them, and any other method is a single point on those. Energies have no zero-point terms. The fastest of the searched reactions is taken for each member, by transition-state theory at 250 °C and 10 Pa, so its sort can change along the series. No rate can exceed the gas's collisions with a site. A star marks what is bound to the surface, and an amorphous face is one small patch, whose sites may not be typical. A product can fall back until its by-product leaves, or until a further step uses it up, which is assumed to take a second. An H atom that splits off an arriving molecule on a metal is assumed not to return. This method's transition states missed our check against measurements: r²SCAN+rVV10 put 18 of 19, mostly of small molecules on silicon and metals, lower against the gas than experiments do, and was off by 0.38 eV on average (76% of their mean size, or 3.7 decades in a rate at 250 °C), and rev-vdW-DF2 by 0.30 eV (59%). A second check judged r²SCAN+rVV10's mean errors by pass marks that we fixed beforehand. Its measurements are mostly of small molecules, and its desorptions mostly of weakly bound ones, near 200 K. The 55 free-energy barriers to desorption from metals were 22% off, mostly too high, which passes, but is no better than guessing one value for all (rev-vdW-DF2 was 30% off, mostly too low, and misses). Without Au and Ag r²SCAN+rVV10's error is 32%, which would miss. The 31 on bare oxides and graphite were 18% off, which passes (rev-vdW-DF2 was 29% off, and misses). The 20 prefactors of desorption were 1.5 decades off, mostly too high, which only just passes, but is no better than guessing one value for all. The 16 free-energy barriers to a first reaction on metals were 26% off, mostly too low, which misses (rev-vdW-DF2 was 26% off, mostly too low, and misses). The 14 free-energy barriers to a layer's decomposition on metals were 51% off, mostly too high, which misses, and is no better than guessing one value for all (rev-vdW-DF2 was 50% off, and misses). The worst was four times too high, in a perfect layer that left its fragments no free site, and 3 more layers gave no value. The 10 chances that a precursor reacts at a collision were 4.2 decades off, too high in 8, which misses, and is no better than guessing one value for all (rev-vdW-DF2 was 4.0 decades off, too high in 8, and misses). About half of those references are our estimates from the dose that saturates a face, whereas the calculation is for its best site. The 12 chances that H₂ or CH₄ reacts at a collision with a metal were 1.6 decades off, too high in 12, which passes (rev-vdW-DF2 was 1.0 decades off, too high in 10, and passes). The 43 full layers' densities were 27% off, which misses. On metals the outcome was right for 42 of 43 molecules that react on heating, and 18 of 27 that leave whole, which misses. Another 5 of its slowest cases hadn't ended. No rate was checked for a precursor of Mo, Ru or Hf, on a native oxide, or for any precursor on a layer. These are calculated steps on ideal slabs, and no forecast of whether or where a film grows, even where the methods agree. A rule that we built on such steps called 22 of 50 published cases of selective deposition rightly (44%), where always saying “no selectivity” gets 25."], "members": [{"member": "H₂ [hydrogen]", "note": "C₆H₁₇N₂Si* + H₂ → SiMe₂(NMe₂)₂ + H*. In r²SCAN+rVV10 its products lie 0.39 eV above that top, which can matter more to its rate. Its cell is the wider one. The layer is crowded, in that its weakest molecule gains 1.4 eV less than a lone one in r²SCAN+rVV10. Any one molecule's loss can relieve that, so a fast loss may only thin the layer.", "r²SCAN+rVV10": 0.29, "rev-vdW-DF2": 0.36, "optB88-vdW": 0.43}, {"member": "H₂O [water]", "note": "C₆H₁₇N₂Si* + H₂O → SiMe₂(NMe₂)₂ + OH*. In r²SCAN+rVV10 its products lie 0.40 eV above that top, which can matter more to its rate. Its cell is the wider one. The layer is crowded, in that its weakest molecule gains 1.4 eV less than a lone one in r²SCAN+rVV10. Any one molecule's loss can relieve that, so a fast loss may only thin the layer.", "r²SCAN+rVV10": 0.84, "rev-vdW-DF2": 0.84, "optB88-vdW": 0.87}, {"member": "NH₃ [ammonia]", "note": "C₆H₁₇N₂Si* + NH₃ → SiMe₂(NMe₂)₂ + NH₂*. In r²SCAN+rVV10 its products lie 0.22 eV above that top, which can matter more to its rate. Its cell is the wider one. The layer is crowded, in that its weakest molecule gains 1.4 eV less than a lone one in r²SCAN+rVV10. Any one molecule's loss can relieve that, so a fast loss may only thin the layer. ", "r²SCAN+rVV10": 1.17, "rev-vdW-DF2": 1.14, "optB88-vdW": 1.17}], "agreement": {"margin": 0.03, "all methods": {"on_each_member's_sign": {"agree": 3, "disagree": 0}, "on_each_pair's_order": {"agree": 3, "disagree": 0}}, "rev-vdW-DF2 against r²SCAN+rVV10": {"on_each_member's_sign": {"agree": 3, "disagree": 0}, "on_each_pair's_order": {"agree": 3, "disagree": 0}, "mean_difference": 0.0133, "mean_absolute_difference_as_percent_of_the_mean_size": 4.3, "mean_absolute_difference_in_changes_between_members_as_percent_of_their_mean_size": 11.4}, "optB88-vdW against r²SCAN+rVV10": {"on_each_member's_sign": {"agree": 3, "disagree": 0}, "on_each_pair's_order": {"agree": 3, "disagree": 0}, "mean_difference": 0.0567, "mean_absolute_difference_as_percent_of_the_mean_size": 7.4, "mean_absolute_difference_in_changes_between_members_as_percent_of_their_mean_size": 15.9}}}, {"quantity": "the fastest reaction's effective free-energy barrier G at 250 °C and 10 Pa, in eV, such that its rate for a site is (kT/h) exp(−G/kT)", "methods_and_checks": ["Each member is the first loss from one small, full layer, of a molecule from its better-held half (or of the nearest pairs, for a disulfide). A molecule's going back as it came is left out of the losses by heat. Which sorts were searched depends on what lies near those molecules, such as a proton of the face's, so a difference between members may be their packings' doing. A lower path, or another reaction altogether, may exist. Plane-wave PAW DFT on slabs in the DFT code. Learned potentials proposed the structures, r²SCAN+rVV10 converged them, and any other method is a single point on those. Energies have no zero-point terms. The fastest of the searched reactions is taken for each member, by transition-state theory at 250 °C and 10 Pa, so its sort can change along the series. No rate can exceed the gas's collisions with a site. A star marks what is bound to the surface, and an amorphous face is one small patch, whose sites may not be typical. A product can fall back until its by-product leaves, or until a further step uses it up, which is assumed to take a second. An H atom that splits off an arriving molecule on a metal is assumed not to return. This method's transition states missed our check against measurements: r²SCAN+rVV10 put 18 of 19, mostly of small molecules on silicon and metals, lower against the gas than experiments do, and was off by 0.38 eV on average (76% of their mean size, or 3.7 decades in a rate at 250 °C), and rev-vdW-DF2 by 0.30 eV (59%). A second check judged r²SCAN+rVV10's mean errors by pass marks that we fixed beforehand. Its measurements are mostly of small molecules, and its desorptions mostly of weakly bound ones, near 200 K. The 55 free-energy barriers to desorption from metals were 22% off, mostly too high, which passes, but is no better than guessing one value for all (rev-vdW-DF2 was 30% off, mostly too low, and misses). Without Au and Ag r²SCAN+rVV10's error is 32%, which would miss. The 31 on bare oxides and graphite were 18% off, which passes (rev-vdW-DF2 was 29% off, and misses). The 20 prefactors of desorption were 1.5 decades off, mostly too high, which only just passes, but is no better than guessing one value for all. The 16 free-energy barriers to a first reaction on metals were 26% off, mostly too low, which misses (rev-vdW-DF2 was 26% off, mostly too low, and misses). The 14 free-energy barriers to a layer's decomposition on metals were 51% off, mostly too high, which misses, and is no better than guessing one value for all (rev-vdW-DF2 was 50% off, and misses). The worst was four times too high, in a perfect layer that left its fragments no free site, and 3 more layers gave no value. The 10 chances that a precursor reacts at a collision were 4.2 decades off, too high in 8, which misses, and is no better than guessing one value for all (rev-vdW-DF2 was 4.0 decades off, too high in 8, and misses). About half of those references are our estimates from the dose that saturates a face, whereas the calculation is for its best site. The 12 chances that H₂ or CH₄ reacts at a collision with a metal were 1.6 decades off, too high in 12, which passes (rev-vdW-DF2 was 1.0 decades off, too high in 10, and passes). The 43 full layers' densities were 27% off, which misses. On metals the outcome was right for 42 of 43 molecules that react on heating, and 18 of 27 that leave whole, which misses. Another 5 of its slowest cases hadn't ended. No rate was checked for a precursor of Mo, Ru or Hf, on a native oxide, or for any precursor on a layer. These are calculated steps on ideal slabs, and no forecast of whether or where a film grows, even where the methods agree. A rule that we built on such steps called 22 of 50 published cases of selective deposition rightly (44%), where always saying “no selectivity” gets 25."], "members": [{"member": "H₂ [hydrogen]", "note": "C₆H₁₇N₂Si* + H₂ → SiMe₂(NMe₂)₂ + H*. In r²SCAN+rVV10 its products lie 0.39 eV above that top, which can matter more to its rate. In r²SCAN+rVV10 that rate is 10^0.6 s⁻¹. Its cell is the wider one. The layer is crowded, in that its weakest molecule gains 1.4 eV less than a lone one in r²SCAN+rVV10. Any one molecule's loss can relieve that, so a fast loss may only thin the layer.", "r²SCAN+rVV10": 1.29, "rev-vdW-DF2": 1.37, "optB88-vdW": 1.41}, {"member": "H₂O [water]", "note": "C₆H₁₇N₂Si* + H₂O → SiMe₂(NMe₂)₂ + OH*. In r²SCAN+rVV10 its products lie 0.40 eV above that top, which can matter more to its rate. In r²SCAN+rVV10 that rate is 10^-1.7 s⁻¹. Its cell is the wider one. The layer is crowded, in that its weakest molecule gains 1.4 eV less than a lone one in r²SCAN+rVV10. Any one molecule's loss can relieve that, so a fast loss may only thin the layer.", "r²SCAN+rVV10": 1.53, "rev-vdW-DF2": 1.66, "optB88-vdW": 1.64}, {"member": "NH₃ [ammonia]", "note": "C₆H₁₇N₂Si* + NH₃ → SiMe₂(NMe₂)₂ + NH₂*. In r²SCAN+rVV10 its products lie 0.22 eV above that top, which can matter more to its rate. In r²SCAN+rVV10 that rate is 10^-3.7 s⁻¹. Its cell is the wider one. The layer is crowded, in that its weakest molecule gains 1.4 eV less than a lone one in r²SCAN+rVV10. Any one molecule's loss can relieve that, so a fast loss may only thin the layer. ", "r²SCAN+rVV10": 1.74, "rev-vdW-DF2": 1.83, "optB88-vdW": 1.83}], "agreement": {"margin": 0.05, "all methods": {"on_each_member's_sign": {"agree": 3, "disagree": 0}, "on_each_pair's_order": {"agree": 3, "disagree": 0}}, "rev-vdW-DF2 against r²SCAN+rVV10": {"on_each_member's_sign": {"agree": 3, "disagree": 0}, "on_each_pair's_order": {"agree": 3, "disagree": 0}, "mean_difference": 0.1, "mean_absolute_difference_as_percent_of_the_mean_size": 6.6, "mean_absolute_difference_in_changes_between_members_as_percent_of_their_mean_size": 11.1}, "optB88-vdW against r²SCAN+rVV10": {"on_each_member's_sign": {"agree": 3, "disagree": 0}, "on_each_pair's_order": {"agree": 3, "disagree": 0}, "mean_difference": 0.107, "mean_absolute_difference_as_percent_of_the_mean_size": 7.0, "mean_absolute_difference_in_changes_between_members_as_percent_of_their_mean_size": 6.7}}}]}